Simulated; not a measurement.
{"formula": "Ba2ZrOSe3", "space_group": "Immm", "property": "relaxed structure and formation energy", "method": {"name": "r²SCAN+rVV10", "program": "dft", "known_error": "On compounds with a large volume per atom in our tests, it missed measured formation enthalpies by 0.06 eV per atom and volumes by 1.7% on average. Its competing phases and elements may have used one too. Put on one zero, their energies agreed within 0.13 meV per atom in nine of ten, but about one magnetic run in fifty ended in another state."}, "notes": ["A learned potential took the relaxation's first steps, and DFT finished it. No distortion of lower symmetry was looked for, except any that an order of spins or orbitals brings, so the crystal may be unstable against one.", "The hull is built from a list of measured and predicted phases of these elements, in the same method. Most of those were relaxed by a learned potential and then loosely by DFT, which in a few left the potential's cell as it was.", "In our tests the cohesive energies of 22 transition metals missed by 0.4 eV per atom on average, and a compound carries its elements' errors in proportion.", "A label such as Se1 counts that element's sites, in the structure's order.", "Our list of phases has no other structure of this formula, so none was compared.", "The gap in r²SCAN+rVV10 is typically 20 to 30% too narrow, by our tests."], "values": {"formation_energy_eV_per_atom": -2.457, "energy_above_hull_meV_per_atom": 98, "cohesive_energy_eV_per_atom": 5.51, "band_gap_eV": 1.22, "gap_is_direct": true, "least_direct_gap_eV": 1.22, "density_g_per_cm3": 5.52, "volume_Å3_per_atom": 26.6, "magnetic_order": "none", "dimensions_of_bonding": 3, "is_polar": false, "nearest_neighbours_Å": {"Zr–O": 2.07, "Zr–Se": 2.64, "Ba–Se": 3.24}, "neighbours": {"Ba": "7 Se (1 at 3.24, 2 at 3.25 and 4 at 3.37 Å) and 2 O at 3.64 Å", "Zr": "2 O at 2.07 Å (180° apart) and 4 Se (2 at 2.64 and 2 at 2.76 Å) [ZrO₂Se₄ octahedron]", "O": "2 Zr at 2.07 Å (180° apart) and 4 Ba at 3.64 Å", "Se1": "2 Zr at 2.64 Å (180° apart) and 4 Ba at 3.25 Å", "Se2": "1 Zr at 2.76 Å and 5 Ba (1 at 3.24 and 4 at 3.37 Å)"}, "lowest_mixture_of_other_formulas": [{"formula": "Ba4ZrSe6", "space_group": "R-3c", "share_of_atoms": 0.786, "formation_energy_eV_per_atom": -2.215, "structure_is_by_analogy": true}, {"formula": "ZrO2", "space_group": "P2_1/c", "share_of_atoms": 0.214, "formation_energy_eV_per_atom": -3.802, "structure_is_from": "the Materials Project"}], "energy_above_that_mixture_meV_per_atom": 98}, "structure": {"cell": {"a": 4.147, "b": 5.289, "c": 16.981}, "sites": [["Ba", "4i", 0, 0, 0.353], ["Zr", "2a", 0, 0, 0], ["O", "2b", 0, 0.5, 0.5], ["Se", "2d", 0.5, 0, 0.5], ["Se", "4i", 0, 0, 0.1624]], "relaxed_in": "r²SCAN+rVV10", "before_relaxation": {"source": "a calculated one from the Alexandria database", "space_group": "Immm", "cell": {"a": 4.212, "b": 5.343, "c": 17.175}, "sites": [["Ba", "4i", 0, 0, 0.3533], ["Zr", "2a", 0, 0, 0], ["O", "2b", 0, 0.5, 0.5], ["Se", "2d", 0.5, 0, 0.5], ["Se", "4i", 0, 0, 0.162]]}}, "notes_on_the_results": {"notes": ["Through its 2 O and 7 Se, Ba shares faces with 5 Ba and 4 Zr, edges with 4 Ba, and corners with 8 Ba and 1 Zr. Through its 2 O and 4 Se, Zr shares faces with 8 Ba, and corners with 2 Ba and 4 Zr (Zr–O/Se–Zr 180°).", "The formation energy is relative to bcc Ba, ω-Zr (lower in r²SCAN+rVV10 than its usual form), O₂ molecules and trigonal Se.", "No moments survive from a start with parallel spins.", "The band gap is direct, at Γ."]}, "run_times": {"relaxation_and_ground_state": ["The learned potential PET-MAD, first guess at the structure, which DFT may not use (7 atoms): 16 s on 4 vCPUs (AMD EPYC).", "r²SCAN+rVV10 single point, 2 runs (7 atoms): 12 s (64 k-points, spin-polarised) and 16 s (240 k-points) on 4 vCPUs (AMD EPYC).", "r²SCAN+rVV10 relaxation (7 atoms, 64 k-points, 5 steps): 14 s on 4 vCPUs (AMD EPYC).", "r²SCAN+rVV10 single point with band energies, 2 runs (7 atoms, 64 k-points): 9 s (bands at 4 k-points) and 17 s (bands at 59 k-points) on 4 vCPUs (AMD EPYC).", "Together these used 5.6 vCPU-minutes."]}}